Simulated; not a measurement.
{"formula": "RbAgCrTe3", "space_group": "P2_1/m", "property": "relaxed structure and formation energy", "method": {"name": "r²SCAN+rVV10", "program": "dft"}, "notes": ["A learned potential took the relaxation's first steps, and DFT finished it. No distortion of lower symmetry was looked for, except any that an order of spins or orbitals brings, so the crystal may be unstable against one.", "The values with spin–orbit coupling rest on a further run, with no atom moved and the spins started along c. All the others leave it out.", "The hull is built from a list of measured and predicted phases of these elements, in the same method. Most of those were relaxed by a learned potential and then loosely by DFT, which in a few left the potential's cell as it was.", "In our tests the cohesive energies of 22 transition metals missed by 0.4 eV per atom on average, and a compound carries its elements' errors in proportion.", "The states at the Fermi level are averaged over about 0.1 eV.", "A label such as Te1 counts that element's sites, in the structure's order.", "The formation energy is relative to bcc Rb, fcc Ag, antiferromagnetic bcc Cr and trigonal Te.", "Our list of phases has no other structure of this formula, so none was compared.", "r²SCAN+rVV10 can give a metal moments that are too large, or that the real one lacks, and can choose the wrong order."], "caution": "Some of these results are doubtful; see the notes after them.", "values": {"formation_energy_eV_per_atom": -0.554, "energy_above_hull_meV_per_atom": 34, "cohesive_energy_eV_per_atom": 3.1, "band_gap_eV": 0.0, "states_at_fermi_level_per_eV_per_atom": 0.28, "unenhanced_sommerfeld_coefficient_mJ_per_K2_per_mol_of_atoms": 0.66, "density_g_per_cm3": 5.83, "volume_Å3_per_atom": 29.81, "magnetic_order": "ferromagnetic", "kind_of_order_is_decided_in_this_method": false, "net_moment_μB_per_formula_unit": 2.74, "formation_energy_with_spin_orbit_eV_per_atom": -0.555, "band_gap_with_spin_orbit_eV": 0.0, "states_at_fermi_level_with_spin_orbit_per_eV_per_atom": 0.3, "dimensions_of_bonding": 3, "is_polar": false, "nearest_neighbours_Å": {"Cr–Te": 2.74, "Ag–Te": 2.75, "Rb–Te": 3.62}, "neighbours": {"Rb": "8 Te at 3.62 to 4.12 Å, 2 Ag at 3.95 Å and 2 Rb at 4.04 Å", "Ag": "4 Te (1 at 2.75, 2 at 2.84 and 1 at 2.85 Å) and 2 Ag at 2.86 Å [AgTe₄ tetrahedron, angles 91 to 120°]", "Cr": "6 Te at 2.74 to 2.77 Å [CrTe₆ octahedron, angles 85 to 104°]", "Te1": "1 Ag at 2.75 Å, 2 Cr at 2.76 Å and 3 Rb (2 at 3.66 and 1 at 3.99 Å)", "Te2": "3 Cr (1 at 2.74 and 2 at 2.75 Å) and 2 Rb at 3.62 Å", "Te3": "1 Cr at 2.77 Å, 3 Ag (2 at 2.84 and 1 at 2.85 Å) and 3 Rb (2 at 3.70 and 1 at 4.12 Å)"}, "shortest_distances_of_other_pairs_Å": {"Ag–Cr": 3.45}, "lowest_mixture_of_other_formulas": [{"formula": "RbCr5Te8", "space_group": "C2/m", "share_of_atoms": 0.467, "formation_energy_eV_per_atom": -0.573, "structure_is_from": "the Materials Project"}, {"formula": "RbAg3Te2", "space_group": "C2/m", "share_of_atoms": 0.333, "formation_energy_eV_per_atom": -0.451, "structure_is_from": "the Materials Project"}, {"formula": "Rb2Te3", "space_group": "Pnma", "share_of_atoms": 0.181, "formation_energy_eV_per_atom": -0.872, "structure_is_from": "the Materials Project"}, {"formula": "Rb2Te5", "space_group": "C2/m", "share_of_atoms": 0.019, "formation_energy_eV_per_atom": -0.642, "structure_is_from": "the Materials Project"}], "energy_above_that_mixture_meV_per_atom": 34}, "structure": {"cell": {"a": 9.012, "b": 4.042, "c": 10.668, "beta": 112.99}, "sites": [["Rb", "2e", 0.2344, 0.25, 0.2768], ["Ag", "2e", 0.0617, 0.25, 0.6021], ["Cr", "2e", 0.6736, 0.25, 0.1479], ["Te", "2e", 0.1305, 0.25, 0.8771], ["Te", "2e", 0.5409, 0.25, 0.8695], ["Te", "2e", 0.7301, 0.25, 0.4225]], "relaxed_in": "r²SCAN+rVV10", "before_relaxation": {"source": "a calculated one from the Alexandria database", "space_group": "P2_1/m", "cell": {"a": 9.21, "b": 4.086, "c": 10.824, "beta": 114}, "sites": [["Rb", "2e", 0.2347, 0.25, 0.2744], ["Ag", "2e", 0.0631, 0.25, 0.6044], ["Cr", "2e", 0.6772, 0.25, 0.1514], ["Te", "2e", 0.1376, 0.25, 0.8788], ["Te", "2e", 0.5351, 0.25, 0.8726], ["Te", "2e", 0.7319, 0.25, 0.4207]]}}, "notes_on_the_results": {"notes": ["Through its 4 Te, Ag shares edges with 2 Ag and 2 Cr, and corners with 2 Ag (Ag–Te–Ag 91°) and 1 Cr. Through its 6 Te, Cr shares edges with 2 Ag and 4 Cr, and a corner with 1 Ag. That count leaves out Rb.", "The magnetic order is undecided, since the lowest states are too close to rank with confidence.", "Its electrons could fill whole bands, but these overlap the next by at least 1.34 eV."], "on_the_method": {"known_error": "On compounds with a large volume per atom in our tests, it missed measured formation enthalpies by 0.06 eV per atom and volumes by 1.7% on average. Its competing phases and elements may have used any of our builds. Put on one zero, their energies agreed within 0.13 meV per atom in nine of ten, but about one magnetic run in fifty ended in another state."}}, "run_times": {"relaxation_and_ground_state": ["The learned potential PET-OMat, first guess at the structure, which DFT may not use (12 atoms): 7 s on 4 vCPUs (Intel Xeon).", "r²SCAN+rVV10 single point (12 atoms, 32 k-points, spin-polarised): 44 s on 4 vCPUs (Intel Xeon).", "r²SCAN+rVV10 single point, 16 runs (spin-polarised): from 16 s (12 atoms, 120 k-points, light settings) to 3.4 min (48 atoms, 40 k-points, light settings) on 16 vCPUs, summing to 12 min.", "r²SCAN+rVV10 relaxation (12 atoms, 120 k-points, spin-polarised, 6 steps): 52 s on 16 vCPUs (Intel Xeon).", "r²SCAN+rVV10 single point with band energies (12 atoms, 240 k-points, bands at 201 k-points, spin-polarised): 74 s on 16 vCPUs (Intel Xeon).", "r²SCAN+rVV10 single point with density of states (12 atoms, 70 k-points, 560-point k-mesh for the density of states, spin-polarised): 33 s on 16 vCPUs (Intel Xeon).", "r²SCAN+rVV10+SOC single point with density of states (12 atoms, 70 k-points, 560-point k-mesh for the density of states): 87 s on 16 vCPUs (AMD EPYC).", "Together these used 4.3 vCPU-hours."]}}